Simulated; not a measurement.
{"what": "Modifying a surface, as before an etch: added F, on Mo(110), with half a layer of O in threefold hollows (2×1)", "coverage": "16 F atoms in the cell, which is 14.3 per nm², or 1 for each (1×1) cell of the unreconstructed face", "series": "The coverage changes, through 4, 8, 12, 16 and 24 in the cell.", "method": "Plane-wave PAW DFT in our DFT code, with a smooth cutoff centred on 570 eV, a Γ-centred 3×3 mesh, a dipole correction, and Gaussian smearing of 0.2 eV, extrapolated to zero. Slabs and gases were relaxed in r²SCAN+rVV10. RPBE and rev-vdW-DF2 are single points on the r²SCAN+rVV10 structures and lattice, and of those only rev-vdW-DF2 has dispersion. The cell keeps the untreated lattice, so a modified layer can be strained. Energies have no zero-point, thermal or spin–orbit terms, and none is a barrier. Each slab's energy had a search for lower electronic states, spin-polarised ones included. Each gas is the lowest of a few shapes, in each functional's own lowest spin, which needn't be the measured ground state.", "starting_surface": "Mo₆₄O₈, over 111.8 Å². The slab was cut from the bulk crystal, with 4 atomic layers. The lowest 2 are held at the bulk's places. The pattern of O is borrowed from W(110).", "search": "Basin hopping with short anneals, on the learned potentials PET-MAD-XS and PET-MAD-S (1.6), which have no spin, tried 22,773 structures, with the added atoms on the surface, in its bonds and beneath it. From the lowest, 400 more were tried on another learned potential. The lowest structures on like materials, at a neighbouring coverage (after a further search) and with other added elements were also tried here, first on a learned potential. The surface's own atoms could move, but none was added or lost. A structure didn't count if a molecule had come off, if two like added atoms had bonded, if one lay among the held atoms, or if it stood over 6 Å above the starting top. DFT calculated 21 of them and relaxed 9, with PET-MAD-S choosing the optimiser's steps. DFT ranked them without spin, apart from the few that had a search for lower states, and then tried 19 of the others again with spin. The lowest in this cell needn't be the real surface's form, nor one that it can reach.", "known_errors": "This kind's check against measurements passed for structures, and missed for energies and levels. In r²SCAN+rVV10, 25 bond lengths of adatoms on metals, Si and Ge were off by a mean 1.3% (0.03 Å), and the commonest site was right in all 30 layers, though for I on Ni(100) the lowest structure was a rebuilt one, and not the measured overlayer. It overbound H, O, Cl and I on metals by a mean 12% of the bond to the free atom (0.41 eV in 14 cases, against a mark of 8%), and by 28% in the four with a halogen. On those 14, rev-vdW-DF2 erred by 12% and RPBE by 5%. They take the lowest calculated coverage, which can be below the measured one. In r²SCAN+rVV10, eight changes of a work function, ionisation energy or electron affinity were off by a mean 38% (0.51 eV, against a mark of 25%), and 11 of 12 measured signs were right. The largest error was 87% (2.6 eV), for O on diamond, where the search found a rebuilt layer that the real surface needn't have. Against nine measured enthalpies of reactions among main-group gases, the bare electronic energies were off by a mean 2% (0.16 eV) in r²SCAN+rVV10, 8% in RPBE, 5% in rev-vdW-DF2 and 2% in HSE06. Against four of tungsten's fluorides, which also lack spin–orbit coupling, r²SCAN+rVV10 overbound by a mean 7% (0.9 eV). Removal energies haven't been checked against measurements, and aren't etch rates. They can jump by several eV between coverages, with how well the hole heals. Of about 1,600 whose remaining atoms another calculation also reached, a fifth were over 10% lower with the rest in its lowest known form. RPBE's removal energies can be far below the others'. In one test each on Si, TiN and HfO₂, relaxing the slabs in RPBE at its own volume raised them by 1, 5 and 19% (up to 0.65 eV), which closed under a fifth of that difference. A second search, twice as hard and from another seed, ended over 0.05 eV a cell above or below the first in 3 of 78 plain overlayers, and in 33 of 76 rebuilt layers. Those 33 differed by a median 3% of the mean reaction energy (0.04 eV), and four by over 10%. On the same structures and one k-point, VASP differed from our DFT code by a mean 0.7% in both 173 reaction energies (0.01 eV) and 100 removal energies (0.03 eV). Lower structures can still have been missed. A rebuilt layer's shift of levels depends on the structure that its search ended in, which all the methods share. In 76 such layers a second search moved it by a mean 22% (0.24 eV) in r²SCAN+rVV10, and by up to 2 eV, with a change of sign. It moved 78 plain overlayers' shifts by a mean 4%, and seven of those by 0.05 to 0.5 eV.", "lowest_structure_in_r²SCAN+rVV10": "Back bonds broken in the cell: 24. Added atoms that lie beneath a neighbour: 0. The starting surface's adsorbed O counts among its own atoms, so an O's hop to another site also breaks back bonds. Atoms other than H, N, O, S and halogens that lie over 1.2 Å from the starting places that they best match: 4 Mo (up to 4.9 Å; 4 lifted by over 1.5 Å, and at most 2.1). New bonds among the surface's own atoms: 20 Mo–O and 8 Mo–Mo.", "reaction_energies_eV (negative is downhill)": [{"reaction": "1/2 F₂(g) → F(surface)", "mean_from_the_starting_surface": {"r²SCAN+rVV10": -3.58, "RPBE": -2.95, "rev-vdW-DF2": -3.34}, "methods_on_its_sign": "they agree", "mean_from_12_to_16_in_the_cell": {"r²SCAN+rVV10": -3.17, "RPBE": -2.74, "rev-vdW-DF2": -3.1}}, {"reaction": "F(g) → F(surface)", "mean_from_the_starting_surface": {"r²SCAN+rVV10": -4.44, "RPBE": -3.93, "rev-vdW-DF2": -4.52}, "methods_on_its_sign": "they agree"}, {"reaction": "HF(g) → F(surface) + 1/2 H₂(g)", "mean_from_the_starting_surface": {"r²SCAN+rVV10": -0.77, "RPBE": -0.25, "rev-vdW-DF2": -0.63}, "methods_on_its_sign": "they agree"}], "taking_off_an_atom": {"about": "The energy to take one atom of the surface into the gas, alone or with ligands from within 5 Å. PET-MAD-S ranked up to 12 unlike atoms that have enough within that reach, mostly with only their own and the nearest others, and DFT relaxed what the easiest of those left behind. That had no further search, so each value is an upper bound on its reaction's energy in this cell. A lone atom was taken from a modified site. Bonds and moves are net changes, since a like atom can drop into the hole. Only these products were tried.", "from_this_surface": [{"leaves_as": "MoF(g)", "its_unpaired_electrons_in_r²SCAN+rVV10": 5, "energy_eV": {"r²SCAN+rVV10": 5.66, "RPBE": 4.34, "rev-vdW-DF2": 6.1}, "methods_on_the_sign": "they agree", "bonds_cut": {"Mo–Mo": 5, "Mo–F": 2, "Mo–O": 1}, "net_bonds_gained_by_the_rest": {"Mo–Mo": -2}, "its_ligands": "It had 1 of its 1 ligand already.", "atoms_tried": 11, "largest_move_of_the_rest_Å": 2.02}, {"leaves_as": "MoO₂F₂(g)", "its_unpaired_electrons_in_r²SCAN+rVV10": 0, "energy_eV": {"r²SCAN+rVV10": 4.55, "RPBE": 1.33, "rev-vdW-DF2": 3.86}, "methods_on_the_sign": "they agree", "bonds_cut": {"Mo–O": 7, "Mo–F": 2, "Mo–Mo": 5}, "net_bonds_gained_by_the_rest": {"Mo–Mo": -2}, "its_ligands": "It had 3 of its 4 ligands, and took 1 from other atoms.", "atoms_tried": 12, "largest_move_of_the_rest_Å": 1.78, "doubts": ["Some of these results are doubtful; see the notes after them."], "notes_on_the_results": {"doubts": ["It's magnetic in r²SCAN+rVV10 (1.0 μB over all atoms) but hardly or not at all in RPBE, so that may be r²SCAN's known excess of magnetism."]}}, {"leaves_as": "MoOF₄(g)", "its_unpaired_electrons_in_r²SCAN+rVV10": 0, "energy_eV": {"r²SCAN+rVV10": 3.78, "RPBE": 0.57, "rev-vdW-DF2": 2.95}, "methods_on_the_sign": "they agree", "bonds_cut": {"Mo–Mo": 5, "Mo–O": 3, "Mo–F": 4}, "net_bonds_gained_by_the_rest": {"Mo–F": -1}, "its_ligands": "It had 4 of its 5 ligands, and took 1 from other atoms.", "atoms_tried": 12, "largest_move_of_the_rest_Å": 1.66}], "from_the_starting_surface": [{"leaves_as": "Mo(g)", "its_unpaired_electrons_in_r²SCAN+rVV10": 6, "energy_eV": {"r²SCAN+rVV10": 7.58, "RPBE": 6.87, "rev-vdW-DF2": 8.26}, "methods_on_the_sign": "they agree", "bonds_cut": {"Mo–Mo": 6, "Mo–O": 1}, "atoms_tried": 2, "largest_move_of_the_rest_Å": 0.36}]}, "the_modified_layer": {"about": "All in r²SCAN+rVV10, as means over each group. For the surface's own atoms, two numbers are the values before and after the modification. Bonds are judged by distance. A back bond joins two of the starting surface's atoms, other than H and terminal groups, and counts as broken once it's 25% longer or another atom has gone into it. ICOHP (more negative for a stronger covalent bond, and not a bond energy) and the bond order ICOBI come from our DFT code's own, still provisional projection, and compare only between bonds of the same elements. Bader's charges are left out where their basins are in doubt. Löwdin's depend on the projection, and show only trends.", "added_atoms": [{"atoms": "13 F, bonded to 2 Mo", "height_over_those_Å": 1.09, "Bader_charge_e": -0.64, "Löwdin_charge_e": -0.43, "F–Mo": {"length_Å": 2.051, "range_Å": [1.98, 2.19], "ICOHP_eV": -3.03, "ICOBI": 0.34}}, {"atoms": "3 F, bonded to 1 Mo", "height_over_those_Å": 1.06, "Bader_charge_e": -0.58, "Löwdin_charge_e": -0.38, "F–Mo": {"length_Å": 1.861, "ICOHP_eV": -5.97, "ICOBI": 0.73}}], "lowest_and_highest_added_atom_over_the_starting_top_Å": [-0.53, 2.39], "mean_distance_to_the_nearest_like_added_atom_Å": {"F": 2.64}, "the_surface's_atoms": [{"atoms": "7 Mo, bonded to 2 F of the added atoms", "rise_Å": 0.13, "Bader_charge_e": [0.37, 0.99], "change_of_Löwdin_charge_e": 0.42, "back_bonds_an_atom": {"before": 7.0, "kept": 6.0, "broken": 1.0, "new": {"Mo": 1.1, "O": 0.6}}, "kept_back_bonds": {"to": "Mo, O", "length_Å": [2.657, 2.694], "ICOHP_eV": [-2.18, -1.98], "ICOBI": [0.525, 0.487]}}, {"atoms": "1 Mo, bonded to 3 F of the added atoms", "rise_Å": 0.48, "Bader_charge_e": [0.37, 0.86], "change_of_Löwdin_charge_e": 0.34, "back_bonds_an_atom": {"before": 7.0, "kept": 6.0, "broken": 1.0}, "kept_back_bonds": {"to": "Mo", "length_Å": [2.712, 2.818], "ICOHP_eV": [-2.08, -1.83], "ICOBI": [0.553, 0.514]}}, {"atoms": "4 lifted Mo, bonded to 3 F of the added atoms", "rise_Å": 2.09, "Bader_charge_e": [0.62, 1.42], "change_of_Löwdin_charge_e": 0.56, "back_bonds_an_atom": {"before": 8.0, "kept": 3.0, "broken": 5.0, "new": {"Mo": 2.0, "O": 1.0}}, "kept_back_bonds": {"to": "Mo", "length_Å": [2.766, 2.665], "ICOHP_eV": [-1.44, -2.12], "ICOBI": [0.37, 0.638]}}], "broken_back_bonds_in_the_cell": 24}, "levels_eV": {"work_function_before_and_after": {"r²SCAN+rVV10": [5.17, 6.75], "RPBE": [4.89, 6.36], "rev-vdW-DF2": [5.33, 6.73]}, "its_change": {"r²SCAN+rVV10": 1.58, "RPBE": 1.46, "rev-vdW-DF2": 1.4}}, "other_structures": {"others_that_r²SCAN+rVV10_relaxed_to_within_0.01_to_0.2_eV_a_cell": 2, "some_with_other_sites_or_bonds (which needn't be the next lowest)": [{"r²SCAN+rVV10_energy_above_this_one_eV_a_cell": 0.34, "added_atoms": "12 F bonded to 2 Mo; 3 F bonded to 1 Mo; 1 F bonded to 3 Mo. Broken bonds of the surface's own: 29. New ones: 25."}]}, "structure": {"about": "Relaxed in r²SCAN+rVV10, in Cartesian Å, and without its 32 deepest atoms.", "cell": [[10.891, 0.0, 0.0], [-3.63, 10.268, 0.0], [0.0, 0.0, 27.0]], "added": ["F 8.85 5.27 12.20", "F -2.79 7.92 12.13", "F -0.02 0.24 12.13", "F -0.99 2.81 12.11", "F 8.26 0.78 11.90", "F 5.49 8.48 11.87", "F 6.33 5.87 11.82", "F 7.07 3.03 11.22", "F 0.65 9.03 9.97", "F 1.57 6.47 9.96", "F 3.37 1.33 9.95", "F 2.48 3.90 9.94", "F 6.61 0.78 9.69", "F 3.94 8.57 9.60", "F 4.82 6.02 9.58", "F 5.63 3.49 9.28"], "others": ["Mo 6.95 8.92 10.81", "Mo 7.82 6.34 10.81", "Mo 9.71 1.20 10.80", "Mo 8.83 3.82 10.74", "O -1.17 6.82 9.92", "O -0.21 4.29 9.91", "O -2.07 9.39 9.91", "O 0.65 1.70 9.89", "Mo 7.48 2.54 9.12", "Mo 8.38 0.05 8.94", "Mo 5.69 7.72 8.89", "Mo 6.60 5.22 8.85", "Mo 0.35 7.46 8.68", "Mo -0.56 10.03 8.67", "Mo 1.27 4.91 8.67", "Mo 2.15 2.32 8.66", "Mo -1.54 5.20 8.63", "Mo -2.45 7.77 8.62", "Mo 0.27 0.06 8.61", "Mo -0.62 2.66 8.60", "O 2.10 8.07 7.75", "O 4.83 0.37 7.75", "O 3.02 5.50 7.73", "O 3.89 2.91 7.71", "Mo 9.07 1.26 6.54", "Mo 6.36 8.96 6.52", "Mo 8.17 3.82 6.52", "Mo 7.27 6.38 6.52", "Mo 6.43 1.15 6.50", "Mo 3.69 8.85 6.48", "Mo 4.61 6.30 6.47", "Mo 5.51 3.71 6.47", "Mo 0.89 9.03 6.43", "Mo 1.80 6.46 6.42", "Mo 3.61 1.31 6.42", "Mo 2.69 3.89 6.41", "Mo -0.87 6.45 6.41", "Mo -1.78 9.00 6.41", "Mo 0.94 1.30 6.41", "Mo 0.03 3.88 6.40"]}, "run_times": ["r²SCAN+rVV10 relaxation of the starting surface in our DFT code, with other functionals' single points (72 atoms): 2,544 s on 16 vCPUs (Intel Xeon).", "r²SCAN+rVV10 relaxations of a gas in our DFT code, with other functionals' single points, 8 runs (1 to 6 atoms): 29 to 3,183 s each on 8 vCPUs (AMD EPYC, Intel Xeon).", "relaxations with the treatment undone, on the learned potential PET-MAD-S (1.6): 20 s on 32 vCPUs (AMD EPYC 9755).", "r²SCAN+rVV10 relaxations of the surfaces that products leave behind, in our DFT code, with other functionals' single points, 2 runs (71 to 86 atoms): 2,763 to 7,622 s each on 32 vCPUs (AMD EPYC, Intel Xeon).", "basin hopping on the learned potentials PET-MAD-XS and PET-MAD-S (1.6), 3 runs (88 atoms): 1,365 to 1,891 s each on 16 vCPUs (AMD EPYC).", "random changes to structures, with no calculation, 2 runs: 6 to 7 s each on 4 vCPUs (Intel Xeon).", "relaxations with a learned potential, and not DFT, 6 runs (88 atoms): 1 to 32 s each on one shared H100.", "r²SCAN+rVV10 relaxations of a coverage's candidates in our DFT code, with other functionals' single points, 3 runs (88 atoms): 2,094 to 6,286 s each on 32 vCPUs (Intel Xeon).", "a look for atoms to remove, on the learned potential PET-MAD-S (1.6): 45 s on 32 vCPUs (AMD EPYC 9755)."]}